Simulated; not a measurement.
{"step": "Pt(MeCp)(CH3)3* → Pt(MeCp)(CH3)2* + CH3*", "abbreviations": {"MeCp": "methylcyclopentadienyl, C6H7"}, "face": "Pt(111)", "about": "Part of a network of reactions for the thermal atomic layer deposition of Pt on itself. The slab was cut from the crystal at rev-vdW-DF2's lattice (a = 3.954 Å), and is 6.8 Å thick, with its lowest 50% of atoms held. In rev-vdW-DF2's tests of this slab with Cl, CO and an adatom, a finer k-mesh than the energies' moved an energy of adsorption by up to 0.02 eV (1.5%), a wider cell (where the site was the same) by 0.03 eV (1.7%), and more held layers by 0.04 eV (2.7%), where the percentages are of those energies' mean size.", "method": "Plane-wave PAW DFT in our DFT code. rev-vdW-DF2 made the structures and vibrations, from starts that learned potentials proposed, and r²SCAN+rVV10, optB88-vdW and RPBE are single points on those structures. optB88-vdW is close kin to rev-vdW-DF2, so their agreement shows little, and RPBE has no dispersion, so it binds large fragments too weakly. A star marks what is adsorbed. Each fragment is alone in its cell on a clean face, where a film that grows is crowded and rough. Energies are electronic, with no zero-point energy unless they say so. The slab is Pt100, with its lowest 50 atoms held, in a cell of 1.69 nm² by 27.5 Å, with a dipole correction. Its k-mesh is 2×2 shifted for structures and 2×2 shifted for energies, which are extrapolated from a Gaussian smearing of 0.2 eV. Each energy had a search for lower electronic states. rev-vdW-DF2's also tested for a magnet, and the other methods have spin only where it found one. Wavenumbers are with the slab held still, so by the reduced mass the stretch of a bond to one of its atoms is too low, by up to about half where that atom is much the lighter. Reactants and products are each at their lowest found, and apart, from runs that aren't among those timed here. For a metal complex that any cycle doses, a whole silane, H2, O2, O3 and N2O, that is only among the forms in which it lands from the gas. Free molecules and solids were relaxed in rev-vdW-DF2 too, in cells and meshes of their own, and each method has one cutoff for them and the slab. Atoms count as bonded within 1.22 times the sum of their covalent radii plus 0.1 Å, and hollows of different stacking aren't told apart.", "search": "The learned potential PET-MAD began 36 scans and 80 guesses with the bonds half made, and refined the lowest, which it also tried at 24 other places. Another learned potential climbed from 32 copies of the lowest tops. DFT tried 2 of the lowest paths, and a lower one may exist. Moves between sites and conformers are taken to be faster than the step. One calculator jumped between all these structures, which is the likely cause of any warning on its trajectory's energy.", "known_errors": ["Against 15 barriers of small molecules on Ru, Rh, Ir and NiAl, derived from measurements (three are those of functionals that match molecular beams, one of them RPBE), the mean absolute error was 0.41 eV (46% of the mean size) in rev-vdW-DF2, 0.50 (55%) in r²SCAN+rVV10, 0.35 (39%) in optB88-vdW and 0.16 (18%) in RPBE. On average rev-vdW-DF2 put the 7 from the gas 0.56 eV (77%) too low, the 5 splittings on the surface 0.29 eV (31%) too low and the 3 recombinations 0.28 eV (22%) too high. In rev-vdW-DF2, 29 differences between them of over 0.2 eV (0.87 on average) were 58% off, and 86% had the right sign. So rev-vdW-DF2 missed our pass mark (0.2 eV and 25%, with differences under 50% off and 85% right in sign). RPBE met it. Trends between faces are barely tested. No measured case had a halogen, a precursor or a large ligand, or was on Mo or a silicide.", "In all 26 whole reactions that were checked against tabulated enthalpies (of metal halides, carbonyls and RuO₄), all four methods put the way from the gaseous precursor to the film too far uphill, by a mean 1.6 to 1.9 eV a molecule (47% to 57% of the mean size). Their spread doesn't show this error, and how it's shared among the steps is unknown.", "A random 162 steps were searched again on PET-MAD alone, about three times as hard and from another seed. In rev-vdW-DF2 its top was over 0.1 eV lower (about 14% of a typical barrier) in 24, and that much higher in 11. Only 10 of the lower ones were converged saddles that lead to the products, and those were at most 0.5 eV lower.", "As a test of the program alone, VASP made r²SCAN+rVV10 single points on the same structures for 1099 steps of smaller fragments without spin. Its barriers differed from our DFT code's by a mean 0.004 eV (0.6% of their mean size), and by at most 0.03."], "outcome": "On the lowest proposed path DFT couldn't converge this step's saddle, so the barrier is only an estimate, which may be too high or too low. The top is no stationary point: DFT relaxed it with its reacting coordinates held where PET-MAD's path was highest, and with springs on any other bond within the adsorbate that was about to part. ", "reaction_energy_eV": {"rev-vdW-DF2": -2.09, "r²SCAN+rVV10": -2.41, "optB88-vdW": -2.04, "RPBE": -1.3, "range": "1.11 eV, 57% of their mean size (0.37 eV without RPBE)", "signs": "agree"}, "in_rev-vdW-DF2": {"apart": {"Pt(MeCp)(CH3)3*": "C to 1 Pt (×3)", "Pt(MeCp)(CH3)2*": "Pt to 3 Pt; C to 1 Pt (×4)", "CH3*": "C to 1 Pt"}, "at_the_top": {"bonds_to_the_slab_Å": {"C10–Pt(s)": [2.1]}, "own_bonds_Å": {"Pt1–C2": 2.09, "Pt1–C6": 2.08, "Pt1–C10": 2.4, "Pt1–H12": 1.87, "C10–H12": 1.16, "Pt1–C18": 2.42, "C14–C18": 1.49, "Pt1–C19": 2.31, "C18–C19": 1.41, "Pt1–C21": 2.16, "C19–C21": 1.45, "Pt1–C23": 2.27, "C21–C23": 1.45, "Pt1–C25": 2.38, "C18–C25": 1.46, "C23–C25": 1.41}, "bader_charge_e": 0.51, "bader_charges_e": {"Pt1": 0.49, "C2": -0.11, "C6": -0.09, "C10": -0.19, "C14": 0.02, "C18": -0.04, "C19": -0.08, "C21": -0.09, "C23": -0.06, "C25": -0.09}, "work_function_eV": {"clean": 5.94, "with_it": 4.34}, "d_band_centre_of_the_bonded_atoms_when_clean_eV": -2.17, "largest_move_of_a_slab_atom_Å": 0.15}}, "notes": ["Pt(MeCp)(CH3)3* is taken as it lands from the gas, with no full bond from its Pt to the slab. A form with one may be much lower, and may be the one in which it lands on another face.", "Whatever has over nine atoms other than H is in a wider cell than the rest. Each energy is taken against its own cell's clean slab.", "In RPBE the reactant lies above the free molecule at this structure, so that method's rates here mean little."], "doubts": ["Some of these results are doubtful; see the notes after them."], "notes_on_the_results": {"doubts": ["Pt(MeCp)(CH3)2* has a ring that lies on the slab, and holds its Pt by only one carbon, so it's well on the way to splitting."]}, "run_times": ["a search for a fragment's poses with the learned potential PET-MAD (126 atoms): 1,282 s on 16 vCPUs (Intel Xeon).", "a search for a step's saddles with the learned potential PET-MAD (126 atoms): 9,845 s on 16 vCPUs (Intel Xeon).", "rev-vdW-DF2 search for a saddle and its ends in our DFT code, with the learned potential PET-MAD choosing the steps (126 atoms): 11,615 s on 16 vCPUs (Intel Xeon).", "rev-vdW-DF2 relaxation of a slab in our DFT code (100 atoms): 124 s on 16 vCPUs (Intel Xeon).", "rev-vdW-DF2 single point on a slab in our DFT code, with a search for lower electronic states, 3 runs (100 to 126 atoms): 143 to 1,775 s each on 16 vCPUs (AMD EPYC, Intel Xeon).", "r²SCAN+rVV10 single point on a slab in our DFT code, with a search for lower electronic states, 2 runs (100 to 126 atoms): 306 to 660 s each on 16 vCPUs (AMD EPYC, Intel Xeon).", "optB88-vdW single point on a slab in our DFT code, with a search for lower electronic states, 2 runs (100 to 126 atoms): 60 to 380 s each on 16 vCPUs (AMD EPYC, Intel Xeon).", "RPBE single point on a slab in our DFT code, with a search for lower electronic states, 2 runs (100 to 126 atoms): 131 to 179 s each on 16 vCPUs (Intel Xeon).", "searches for saddles and their ends with a learned potential, and not DFT (126 atoms): 33 s on one shared H100.", "rev-vdW-DF2 force constants of an adsorbate by finite differences in our DFT code, 5 runs (126 atoms): 1,253 to 2,350 s each on 16 vCPUs (AMD EPYC, Intel Xeon)."]}